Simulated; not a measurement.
{"formula": "CaCuIn5", "space_group": "P4/mmm", "property": "orbital make-up of the electronic states", "method": {"name": "r²SCAN, with Löwdin's projections of the states", "program": "our DFT code", "known_error": "In our tests on 61 crystals, our DFT code and VASP agreed within 0.05 eV on a centre and 1 point on a share nine times in ten, but another choice of orbitals often changes a share by 10 to 60% of itself, and typically moves a centre by 0.1 eV, or by 0.3 for an early metal's d and 0.7 for a metal's p."}, "notes": ["Our DFT code projects the states on free atoms' orbitals, made orthogonal by Löwdin's method, and our own script averages over energy, so counts and shares are approximate.", "A shell's centre is the mean energy of the middle 80% of its filled states, over all its element's atoms, and its marks are the means around their 10% and 90% points. Its count includes its share of the bonds, so a formally empty shell has one too.", "Energies are from the Fermi level, and states are counted down to −12 eV, or −17 for In 5s and In 5p. A shell may have gaps between its marks, so its centre is a mean and needn't be a level. Weight in a distant band can pull a mark far out, and the centre too.", "Densities of states are of both spins, and are converged to about 5%, except beside narrow peaks and in dips. Those at the Fermi level are averaged over about 0.1 eV, so beside a steep edge they take in its tail.", "The rest of the states lies in shells that aren't named, such as most elements' outer s, or in no orbital, as between the atoms. Most metals' empty p shells aren't projected on, so their neighbours' counts and shares take in part of that weight.", "The empty d shell of Ca is projected on for the shares, and not for the counts.", "The d shell of Ca is wide enough to take in part of the neighbours' states, so its weight at the Fermi level can be too high.", "These states are calculated without spin–orbit coupling, which would split In 5p."], "values": {"filled_shells": {"Cu 3d": {"electrons_per_atom": 9.7, "centre_eV": -3.53, "lower_mark_eV": -4.2, "upper_mark_eV": -2.8}, "In 5s": {"electrons_per_atom": 1.3, "centre_eV": -5.36, "lower_mark_eV": -8.4, "upper_mark_eV": -1.4}, "In 5p": {"electrons_per_atom": 2.1, "centre_eV": -3.14, "lower_mark_eV": -7.2, "upper_mark_eV": -0.6}}, "states_at_the_fermi_level_per_eV_per_atom": 0.38, "mean_states_per_eV_per_atom_in_ranges_from_the_fermi_level": {"−1.5 to 0 eV": 0.38, "−0.3 to 0 eV": 0.39, "0 to 0.3 eV": 0.39, "0 to 1.5 eV": 0.38}, "shares_at_the_fermi_level_percent": {"In 5p": 60, "In 5s": 19, "Ca 3d": 12, "Cu 3d": 5, "the rest": 5}, "states_at_the_fermi_level_per_eV_per_atom_of_its_element": {"Ca 3d": 0.31, "Cu 3d": 0.12, "In 5s": 0.1, "In 5p": 0.32}}, "structure": {"cell": {"a": 4.685, "c": 7.524}, "sites": [["Ca", "1a", 0, 0, 0], ["Cu", "1b", 0, 0, 0.5], ["In", "1c", 0.5, 0.5, 0], ["In", "4i", 0, 0.5, 0.3008]], "relaxed_in": "r²SCAN", "starting_structure": "a calculated one from the Alexandria database"}, "ground_state": {"method": "r²SCAN", "program": "our DFT code", "energy_above_hull_meV_per_atom": 34, "magnetic_order": "none"}, "notes_on_the_results": {"notes": ["Within 1.5 eV of the Fermi level the density of states, per eV and atom and averaged over about 0.1 eV, is highest (0.42) at +0.65 eV. Within 1.5 eV of the Fermi level it is lowest (0.30) at +1.35 eV."]}, "run_times": {"this_property": ["Our DFT code, r²SCAN single point with density of states, 2 runs (7 atoms, 320 k-points, 1,764-point k-mesh for the density of states): 41 to 45 s each on 4 vCPUs (AMD EPYC).", "Of these, the runs added for the analysis of the shells (methods run: r²SCAN) used 3.0 vCPU-minutes.", "Of these, the runs added for the analysis of the Fermi level (methods run: r²SCAN) used 2.7 vCPU-minutes.", "A calculation may also rest on runs that weren't added for it."]}}